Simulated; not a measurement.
{"fragment": "cyclo[CCHCHCHCH]", "formula": "C5H4", "face": "Ir(211)", "about": "Part of a network of reactions for the thermal atomic layer deposition of Ir on itself. The slab was cut from the crystal at rev-vdW-DF2's lattice (a = 3.859 Å), and is 8.5 Å thick, with its lowest 50% of atoms held. It has (111) terraces three atoms wide, between (100) steps. In rev-vdW-DF2's tests of this slab with Cl, CO and an adatom, a finer k-mesh than the energies' moved an energy of adsorption by up to 0.008 eV (0.4%), a wider cell (where the site was the same) by 0.009 eV (0.5%), and more held layers by 0.02 eV (1.2%), where the percentages are of those energies' mean size.", "method": "Plane-wave PAW DFT. rev-vdW-DF2 made the structures and vibrations, from starts that learned potentials proposed, and r²SCAN+rVV10, optB88-vdW and RPBE are single points on those structures. optB88-vdW is close kin to rev-vdW-DF2, so their agreement shows little, and RPBE has no dispersion, so it binds large fragments too weakly. A star marks what is adsorbed. Each fragment is alone in its cell on a clean face, where a film that grows is crowded and rough. Energies are electronic, with no zero-point energy unless they say so. The slab is Ir72, with its lowest 36 atoms held, in a cell of 1.09 nm² by 25 Å, with a dipole correction. Its k-mesh is 2×2 shifted for structures and 3×3 shifted for energies, which are extrapolated from a Gaussian smearing of 0.2 eV. Each energy had a search for lower electronic states. rev-vdW-DF2's also tested for a magnet, and the other methods have spin only where it found one. Free molecules and solids were relaxed in rev-vdW-DF2 too, in cells and meshes of their own, and each method has one cutoff for them and the slab. Atoms count as bonded within 1.22 times the sum of their covalent radii plus 0.1 Å, and hollows of different stacking aren't told apart. Wavenumbers are with the slab held still, so by the reduced mass the stretch of a bond to one of its atoms is too low, by up to about half where that atom is much the lighter.", "search": "The learned potential PET-MAD relaxed 112 starts, which were made by docking it at random sites. It then tried 96 changes to the lowest. Another learned potential relaxed 144 more starts. DFT relaxed 5 of the proposed structures.", "known_errors": ["Against 9 binding energies of H, O and small molecules on Ru, Rh and Ir, derived from measurements, the mean absolute error was 0.33 eV (29% of the mean size) in rev-vdW-DF2, 0.49 (43%) in r²SCAN+rVV10, 0.33 (29%) in optB88-vdW and 0.29 (25%) in RPBE. In rev-vdW-DF2, all of them were too strong. RPBE's error is mostly that of NH₃ and two alkanes, which it binds too weakly or not at all. In rev-vdW-DF2, 7 differences between them of over 0.2 eV (0.61 on average) were 25% off, and 100% had the right sign. So rev-vdW-DF2 missed our pass mark (0.2 eV and 25%, with differences under 50% off and 85% right in sign). Trends between faces are barely tested. No measured case had a halogen, a precursor or a large ligand, or was on Mo or a compound.", "A random 75 early fragments were searched again, about three times as hard and from another seed. In rev-vdW-DF2 that found a state over 0.1 eV lower (3% of a mean formation energy) in 6 of them, by at most 0.8 eV. The larger ones among them had had about 50 to 65 starts on PET-MAD, where later ones have 112."], "first_starts_that_became_something_else_on_PET-MAD": {"cyclo[CCHCCHCH]* + H*": 1}, "formation_energy_eV": {"reaction": "5 CH4(g) → cyclo[CCHCHCHCH]* + 8 H2(g)", "rev-vdW-DF2": 4.02, "r²SCAN+rVV10": 4.36, "optB88-vdW": 4.25, "RPBE": 6.07, "range": "2.05 eV, 44% of their mean size (0.34 eV without RPBE)", "signs": "agree"}, "in_rev-vdW-DF2": {"bonded": "C to 1 Ir (×5)", "bonds_to_the_slab_Å": {"C1–Ir(s)": [1.99], "C2–Ir(s)": [2.34], "C4–Ir(s)": [2.12], "C6–Ir(s)": [2.12], "C8–Ir(s)": [2.34]}, "own_bonds_Å": {"C1–C2": 1.46, "C2–H3": 1.09, "C2–C4": 1.47, "C4–H5": 1.1, "C4–C6": 1.49, "C6–H7": 1.1, "C1–C8": 1.46, "C6–C8": 1.47, "C8–H9": 1.09}, "bader_charge_e": -0.3, "bader_charges_e": {"C1": -0.16, "C2": -0.11, "H3": 0.08, "C4": -0.11, "H5": 0.06, "C6": -0.11, "H7": 0.06, "C8": -0.11, "H9": 0.08}, "work_function_eV": {"clean": 5.53, "with_it": 4.83}, "d_band_centre_of_the_bonded_atoms_when_clean_eV": -2.1, "largest_move_of_a_slab_atom_Å": 0.11, "wavenumbers_cm-1": "126 172 225 301 312 433 561 606 747 779 780 804 855 885 909 951 1008 1018 1123 1205 1244 1259 1291 3022 3032 3065 3068", "poses_and_their_eV_above_it_on_the_structures_mesh": [["C to 1 Ir (×5)", 0.0], ["C to 2 Ir; C to 1 Ir (×4)", 0.33], ["C to 1 Ir (×5)", 0.56], ["C to 2 Ir; C to 1 Ir (×2)", 0.68]], "structure_Å": "C1 0.00 0.00 0.68; C2 0.43 -1.34 1.06; H3 1.46 -1.58 1.32; C4 -0.70 -2.04 1.70; H5 -0.52 -2.68 2.57; C6 -1.86 -1.10 1.70; H7 -2.52 -1.05 2.57; C8 -1.40 0.15 1.06; H9 -1.84 1.11 1.32; Ir(s) 0.94 1.16 -0.64; Ir(s) 0.58 -1.49 -1.27; Ir(s) -0.97 -3.33 0.04; Ir(s) -3.07 -1.61 0.04; Ir(s) -1.58 0.28 -1.27"}, "run_times": ["a search for a fragment's poses with the learned potential PET-MAD (81 atoms): 504 s on 16 vCPUs (Intel Xeon).", "relaxations with a learned potential, and not DFT (81 atoms): 28 s on one shared H100.", "rev-vdW-DF2 relaxation of a slab, 6 runs (72 to 81 atoms): 37 to 248 s each on 16 vCPUs (AMD EPYC, Intel Xeon).", "rev-vdW-DF2 single point on a slab, with a search for lower electronic states, 3 runs (72 to 81 atoms): 23 to 381 s each on 16 vCPUs (AMD EPYC).", "r²SCAN+rVV10 single point on a slab, with a search for lower electronic states, 2 runs (72 to 81 atoms): 120 to 272 s each on 16 vCPUs (AMD EPYC, Intel Xeon).", "optB88-vdW single point on a slab, with a search for lower electronic states, 2 runs (72 to 81 atoms): 48 to 59 s each on 16 vCPUs (AMD EPYC).", "RPBE single point on a slab, with a search for lower electronic states, 2 runs (72 to 81 atoms): 37 to 90 s each on 16 vCPUs (AMD EPYC).", "rev-vdW-DF2 force constants of an adsorbate by finite differences in the DFT code, 2 runs (81 atoms): 528 to 722 s each on 16 vCPUs (AMD EPYC)."]}